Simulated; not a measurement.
{"subject": "Diffusion of Cu in place of Ti, with one Ti vacancy, along the Σ13 (320)[001] symmetric tilt boundary of TiN (rock salt)", "series": ["Vacancies, alone or with a guest, diffusing along the Σ13 (320)[001] symmetric tilt boundary of TiN (rock salt), in which the moving element changes", "Diffusion of Cu in place of Ti, with one Ti vacancy, along grain boundaries of TiN (rock salt), in which the boundary changes"], "method": "Plane-wave PAW r²SCAN, at a cutoff of 510 eV, with no spin–orbit coupling, zero-point energy, tunnelling or entropy. The periodic cell has 252 sites and one defect, 9.9 Å from its images. Its size is fixed, as are the atoms at its second boundary, 12.8 Å away. The perfect crystal's cell has 128 sites, and meshes that are about as dense. The perfect crystal's lowest form was also relaxed in r²SCAN in a cell of 432 sites. That changes its lowest energy by -0.10 eV in r²SCAN, and the segregation energies count from there. PBEsol and RPBE take r²SCAN's change. The perfect crystal's barriers are still the smaller cell's. A learned potential proposed the defect's forms and the hops between them, some of several atoms at once, within about 4.5 Å of the boundary. An optimiser of ours then relaxed on r²SCAN's forces the forms that might be lowest, and the forms and saddles of the lowest routes, aiming at 0.03 eV/Å, on 4 k-points and with a Gaussian smearing of 0.25 eV. Those runs had no spin. It passed by those of the host's hops that the potential, corrected by the case's DFT results, put about 0.3 eV or more under their route's top. For some lesser hop it found only a path that stays under the route's top, and no saddle. Hops in which atoms pass from site to site in a ring round the cell were left out. Each relaxed hop was traced from end to end, in steps that move no atom by more than about 1 Å, so a short one may have no points but its ends and its top. No frequencies were calculated. Each energy is a single point on 23 k-points, with a search for lower electronic states, extrapolated from a smearing of 0.15 eV. There the program solves a few k-points and interpolates to the rest, and the search's trials take a coarser mesh. The other methods are such single points on r²SCAN's deciding structures, on 23 k-points, scaled to their own volume of TiN: PBEsol (480 eV, lengths × 0.9931) and RPBE (480 eV, lengths × 1.01). Lengths, charges and moments are r²SCAN's. A route is a chain of hops that carries Cu on without end, at least partly along the named direction, and its migration barrier is its highest point over that defect's lowest form. A guest and its vacancy or extra atom travel together, within about half the cell's width, so routes on which they part are left out. Of the host's atoms only Ti was sent from site to site, so forms and routes with antisites weren't sought, though any that turned up count. They could raise or lower the barrier. Each migration barrier counts from the lowest state in its own cell, so where the boundary binds the mover it can have a higher one than the crystal and still carry more.", "known_errors": "In random cases without a gap, a second search, twice as hard and on another potential, changed the easiest direction's value by 0.03 eV on average (2% of the mean value), and by over 0.1 eV in 4 of 32, and the other direction's by 0.02 eV on average (1% of the mean value), and by over 0.1 eV in 3 of 32. In tests, mostly of metals' grain boundaries, a new search in a cell of about twice the area changed the easiest direction's value by 0.15 eV on average (8% of the mean value), and by over 0.1 eV in 7 of 12, and the other direction's by 0.13 eV on average (6% of the mean value), and by over 0.1 eV in 3 of 11. One ordered boundary or interface at 0 K isn't a real one, which is more disordered and has many routes. ", "lab_check": "Too few measurements could be compared to pass or fail our migration barriers in conducting compounds. The mean error of r²SCAN was 1.56 eV for 3 loosely measured activation energies of guests in films of TiN (205% of their size, with all of ours too high). Such measurements disagree widely, and a film may have open gaps between its grains.", "clean_boundary": {"method": "r²SCAN", "crystal": "rock salt", "sigma": 13, "disorientation_deg": 22.62, "energy_J_m2": 2.097, "excess_volume_A": 0.46, "work_of_separation_J_m2": 2.26, "roomiest_hole_radius_A": 2.15, "roomiest_hole_radius_in_the_bulk_A": 1.83, "repeat_in_coincidence_cells": 1, "found_by": "A search of 489 trials on interatomic potentials, ranked by the learned PET-MAD, varied the grains' slide, the boundary's number of atoms and its repeat, at the crystal's composition. r²SCAN relaxed the lowest candidates, and this is the lowest of those that ended soundly, or the simplest that ties with it."}, "in_the_perfect_crystal": [{"defect": "Cu in place of Ti, with one Ti vacancy", "searched": {"PET-MAD": {"starts": 20, "forms": 4, "paths": 11}, "r²SCAN": {"forms": 4, "paths": 2}}, "forms": [{"form": "A", "Cu": {"neighbours_A": {"N": [2.11, 2.13, 2.17, 2.18, 2.25, 2.27]}, "next_atom_beyond_those_A": 2.9, "Voronoi_volume_A3": 10.3, "from_the_nearest_Ti_site_A": 0.1, "Bader_charge_e": 0.77}, "emptiest_Ti_site_before_it_was_emptied": {"neighbours_A": {"N": [2.12, 2.12, 2.12, 2.12, 2.12, 2.12]}, "next_atom_beyond_those_A": 2.99, "Voronoi_volume_A3": 9.5}, "nearest_atom_to_that_site_now_A": 2.18, "Cu_to_that_A": 5.88, "over_the_lowest_form_eV": {"r²SCAN": 0.0}}, {"form": "B", "Cu": {"neighbours_A": {"N": [2.11, 2.14, 2.18, 2.19, 2.23, 2.26]}, "next_atom_beyond_those_A": 2.91, "Voronoi_volume_A3": 10.3, "from_the_nearest_Ti_site_A": 0.09, "Bader_charge_e": 0.77}, "emptiest_Ti_site_before_it_was_emptied": {"neighbours_A": {"N": [2.12, 2.12, 2.12, 2.12, 2.12, 2.12]}, "next_atom_beyond_those_A": 2.99, "Voronoi_volume_A3": 9.5}, "nearest_atom_to_that_site_now_A": 2.18, "Cu_to_that_A": 5.11, "over_the_lowest_form_eV": {"r²SCAN": 0.0}}, {"form": "C", "Cu": {"neighbours_A": {"N": [1.91, 1.91, 2.23, 2.23]}, "next_atom_beyond_those_A": 2.64, "Voronoi_volume_A3": 10.6, "from_the_nearest_Ti_site_A": 0.59, "Bader_charge_e": 0.75}, "emptiest_Ti_site_before_it_was_emptied": {"neighbours_A": {"N": [2.12, 2.12, 2.12, 2.12, 2.12, 2.12]}, "next_atom_beyond_those_A": 2.99, "Voronoi_volume_A3": 9.5}, "nearest_atom_to_that_site_now_A": 2.17, "Cu_to_that_A": 2.4, "over_the_lowest_form_eV": {"r²SCAN": 0.03}}], "main_hops": [{"hop": 1, "between_forms": ["C", "C"], "atoms_that_move_A": [["Cu", 1.81]], "Cu_at_the_top": {"neighbours_A": {"N": [1.77, 1.77]}, "next_atom_beyond_those_A": 2.58, "Voronoi_volume_A3": 11.4, "Bader_charge_e": 0.62}, "top_over_its_two_ends_eV": {"r²SCAN": [0.23, 0.23]}, "top_over_the_lowest_form_eV": {"r²SCAN": 0.25}}, {"hop": 2, "between_forms": ["C", "C"], "atoms_that_move_A": [["Ti", 2.86]], "Ti_at_the_top": {"neighbours_A": {"N": [1.84, 1.9, 1.97, 2.19]}, "next_atom_beyond_those_A": 2.47, "Voronoi_volume_A3": 10.7, "Bader_charge_e": 1.91}, "top_over_its_two_ends_eV": {"r²SCAN": [2.88, 2.88]}, "top_over_the_lowest_form_eV": {"r²SCAN": 2.91}}], "lowest_route_in_any_direction": {"hops_in_a_repeat": 4, "repeat_A": 3.0, "highest_hop": 2, "migration_barrier_eV": {"r²SCAN": 2.91, "PBEsol": 3.0, "RPBE": 2.62}}}], "at_the_boundary": [{"defect": "Cu in place of Ti, with one Ti vacancy", "searched": {"PET-MAD": {"starts": 291, "forms": 340, "paths": 1034}, "r²SCAN": {"forms": 22, "paths": 12, "further_tops_looked_at": 23}}, "forms": [{"form": "A", "Cu": {"height_A": 0.12, "neighbours_A": {"N": [1.93, 1.95]}, "next_atom_beyond_those_A": 2.56, "Voronoi_volume_A3": 13.9, "from_the_nearest_Ti_site_A": 1.21, "Bader_charge_e": 0.46}, "emptiest_Ti_site_before_it_was_emptied": {"height_A": 3.8, "neighbours_A": {"N": [2.07, 2.08, 2.12, 2.12, 2.21, 2.22]}, "next_atom_beyond_those_A": 2.8, "Voronoi_volume_A3": 9.6}, "nearest_atom_to_that_site_now_A": 2.11, "Cu_to_that_A": 4.21, "over_the_lowest_form_eV": {"r²SCAN": 0.0}}, {"form": "B", "Cu": {"height_A": 0.36, "neighbours_A": {"N": [1.83, 1.87]}, "next_atom_beyond_those_A": 2.76, "Voronoi_volume_A3": 14.7, "from_the_nearest_Ti_site_A": 1.53, "Bader_charge_e": 0.58}, "emptiest_Ti_site_before_it_was_emptied": {"height_A": 1.06, "neighbours_A": {"N": [2.09, 2.12, 2.12, 2.18, 2.26, 2.28]}, "next_atom_beyond_those_A": 2.98, "Voronoi_volume_A3": 10.3}, "nearest_atom_to_that_site_now_A": 1.57, "Cu_to_that_A": 1.57, "over_the_lowest_form_eV": {"r²SCAN": 0.41}}, {"form": "C", "Cu": {"height_A": 0.01, "neighbours_A": {"N": [2.11, 2.14, 2.21]}, "next_atom_beyond_those_A": 2.48, "Voronoi_volume_A3": 13.5, "from_the_nearest_Ti_site_A": 0.91, "Bader_charge_e": 0.53}, "emptiest_Ti_site_before_it_was_emptied": {"height_A": 0.65, "neighbours_A": {"N": [2.07, 2.12, 2.12, 2.27, 2.29]}, "next_atom_beyond_those_A": 2.91, "Voronoi_volume_A3": 12.2}, "nearest_atom_to_that_site_now_A": 2.18, "Cu_to_that_A": 4.33, "over_the_lowest_form_eV": {"r²SCAN": 0.5}}, {"form": "D", "Cu": {"height_A": 0.18, "neighbours_A": {"N": [2.0, 2.06, 2.19]}, "next_atom_beyond_those_A": 2.76, "Voronoi_volume_A3": 13.7, "from_the_nearest_Ti_site_A": 1.12, "Bader_charge_e": 0.48}, "emptiest_Ti_site_before_it_was_emptied": {"height_A": 2.57, "neighbours_A": {"N": [2.05, 2.06, 2.12, 2.12, 2.15, 2.2]}, "next_atom_beyond_those_A": 2.91, "Voronoi_volume_A3": 9.5}, "nearest_atom_to_that_site_now_A": 2.05, "Cu_to_that_A": 4.39, "over_the_lowest_form_eV": {"r²SCAN": 0.64}}, {"form": "E", "Cu": {"height_A": 0.62, "neighbours_A": {"N": [1.98, 2.1]}, "next_atom_beyond_those_A": 2.67, "Voronoi_volume_A3": 13.9, "from_the_nearest_Ti_site_A": 0.9, "Bader_charge_e": 0.42}, "emptiest_Ti_site_before_it_was_emptied": {"height_A": 2.06, "neighbours_A": {"N": [1.95, 2.01, 2.09, 2.12, 2.12]}, "next_atom_beyond_those_A": 2.86, "Voronoi_volume_A3": 10.5}, "nearest_atom_to_that_site_now_A": 1.96, "Cu_to_that_A": 3.76, "over_the_lowest_form_eV": {"r²SCAN": 1.06}}, {"form": "F", "Cu": {"height_A": 0.23, "neighbours_A": {"N": [1.85, 1.92, 1.98]}, "next_atom_beyond_those_A": 2.46, "Voronoi_volume_A3": 12.8, "from_the_nearest_Ti_site_A": 2.15, "Bader_charge_e": 0.41}, "emptiest_Ti_site_before_it_was_emptied": {"height_A": 0.65, "neighbours_A": {"N": [2.07, 2.12, 2.12, 2.27, 2.29]}, "next_atom_beyond_those_A": 2.91, "Voronoi_volume_A3": 12.2}, "nearest_atom_to_that_site_now_A": 2.12, "Cu_to_that_A": 2.81, "over_the_lowest_form_eV": {"r²SCAN": 1.07}}, {"form": "G", "Cu": {"height_A": 0.89, "neighbours_A": {"N": [1.9, 2.01]}, "next_atom_beyond_those_A": 2.57, "Voronoi_volume_A3": 12.9, "from_the_nearest_Ti_site_A": 0.93, "Bader_charge_e": 0.31}, "emptiest_Ti_site_before_it_was_emptied": {"height_A": 1.05, "neighbours_A": {"N": [1.95, 1.96, 2.06, 2.12, 2.12]}, "next_atom_beyond_those_A": 2.77, "Voronoi_volume_A3": 10.4}, "nearest_atom_to_that_site_now_A": 1.97, "Cu_to_that_A": 3.33, "host_atoms_well_off_their_sites": 1, "over_the_lowest_form_eV": {"r²SCAN": 1.3}}], "main_hops": [{"hop": 1, "between_forms": ["C", "F"], "atoms_that_move_A": [["Cu", 2.42]], "Cu_at_the_top": {"height_A": 0.11, "neighbours_A": {"N": [1.85, 2.14, 2.33], "Ti": [2.47, 2.49]}, "next_atom_beyond_those_A": 2.54, "Voronoi_volume_A3": 13.2, "Bader_charge_e": 0.28}, "top_over_its_two_ends_eV": {"r²SCAN": [0.82, 0.25]}, "top_over_the_lowest_form_eV": {"r²SCAN": 1.32}}, {"hop": 2, "between_forms": ["G", "E"], "atoms_that_move_A": [["Ti", 2.03]], "Ti_at_the_top": {"height_A": 0.67, "neighbours_A": {"N": [1.82, 1.86]}, "next_atom_beyond_those_A": 2.55, "Voronoi_volume_A3": 12.7, "Bader_charge_e": 1.68}, "top_over_its_two_ends_eV": {"r²SCAN": [1.48, 1.72]}, "top_over_the_lowest_form_eV": {"r²SCAN": 2.78}}, {"hop": 3, "between_forms": ["B", "D"], "atoms_that_move_A": [["Ti", 2.97], ["Cu", 1.21]], "Cu_at_the_top": {"height_A": 0.22, "neighbours_A": {"N": [1.93, 2.03, 2.11]}, "next_atom_beyond_those_A": 2.67, "Voronoi_volume_A3": 14.0, "Bader_charge_e": 0.57}, "top_over_its_two_ends_eV": {"r²SCAN": [3.55, 3.32]}, "top_over_the_lowest_form_eV": {"r²SCAN": 3.96}}], "lowest_route_along_[001]": {"hops_in_a_repeat": 14, "repeat_A": {"[001]": 4.23, "[2-30]": 0.0}, "highest_hop": 2, "migration_barrier_eV": {"r²SCAN": 2.78, "PBEsol": 2.9, "RPBE": 2.68}}, "lowest_route_along_[2-30]": {"hops_in_a_repeat": 17, "repeat_A": {"[001]": 2.12, "[2-30]": 7.63}, "highest_hop": 3, "migration_barrier_eV": {"r²SCAN": 3.96, "PBEsol": 4.04, "RPBE": 3.58}}}], "result": {"in the perfect crystal": {"migration_barrier_eV": {"r²SCAN": 2.91, "PBEsol": 3.0, "RPBE": 2.62}}, "along [001]": {"migration_barrier_eV": {"r²SCAN": 2.78, "PBEsol": 2.9, "RPBE": 2.68}}, "along [2-30]": {"migration_barrier_eV": {"r²SCAN": 3.96, "PBEsol": 4.04, "RPBE": 3.58}}, "segregation_energy_eV_negative_if_bound": {"r²SCAN": -1.86, "PBEsol": -1.78, "RPBE": -1.86}, "easiest_top_over_the_lowest_state_in_the_perfect_crystal_eV": {"r²SCAN": 0.92, "PBEsol": 1.13, "RPBE": 0.82}, "easiest_direction_less_the_perfect_crystal_eV": {"r²SCAN": -0.13, "PBEsol": -0.09, "RPBE": 0.06}, "agreement": "The methods disagree on the sign. In r²SCAN and PBEsol the migration barrier is lower along the boundary. In RPBE the migration barrier is higher along the boundary. They span 0.19 eV, or 146% of the largest.", "with_the_segregation_energy_counted": {"about": "That difference plus the segregation energy is the change in the activation energy of the flux that this defect carries, while it's dilute and in equilibrium with the perfect crystal. A strongly bound one soon fills its sites, and then gains less. Another defect may carry more.", "easiest_direction_less_the_perfect_crystal_eV": {"r²SCAN": -1.99, "PBEsol": -1.87, "RPBE": -1.8}, "agreement": "The methods agree on the sign. In r²SCAN, PBEsol and RPBE that flux has a lower activation energy along the boundary. They span 0.19 eV, or 10% of the largest."}, "log10_rates": {"about": "The common logarithm of (kT/h) exp(−E/kT), per second, with that migration barrier as E. The prefactor is assumed, and entropies and correlation are left out, so it may be off by a few powers of ten. It's for a defect that is already there.", "at_100_C": {"easiest direction": {"r²SCAN": -24.7, "PBEsol": -26.3, "RPBE": -23.3, "spread": 3.0}, "perfect crystal": {"r²SCAN": -26.4, "PBEsol": -27.6, "RPBE": -22.5, "spread": 5.1}}, "at_400_C": {"easiest direction": {"r²SCAN": -7.7, "PBEsol": -8.6, "RPBE": -6.9, "spread": 1.7}, "perfect crystal": {"r²SCAN": -8.6, "PBEsol": -9.3, "RPBE": -6.5, "spread": 2.8}}}}, "structures": {"of": "Cu in place of Ti, with one Ti vacancy, at the boundary, relaxed in r²SCAN", "cell_A": [[6.3483, -7.6297, 0.0], [6.3483, 7.6297, 0.0], [0.0, 0.0, 25.5731]], "boundary_at_z_A": 12.79, "symbols": "N N N N N N N N N N N N N N N N N N Ti Ti Ti Ti Ti Ti Ti Ti Ti Ti Ti Ti Ti Ti Ti N N N N N N N N N N N N N N N N N N N N N N N N N N N N N N N N N N N N N N N N N N N N N N N N N N N N N N N N N N N N N N N N N N N N N N N N N N N N N N N N N N N N N N N N N N N N N N N N N N N N N N N N N N N N Ti Ti Ti Ti Ti Ti Ti Ti Ti Ti Ti Ti Ti Ti Ti Ti Ti Ti Ti Ti Ti Ti Ti Ti Ti Ti Ti Ti Ti Ti Ti Ti Ti Ti Ti Ti Ti Ti Ti Ti Ti Ti Ti Ti Ti Ti Ti Ti Ti Ti Ti Ti Ti Ti Ti Ti Ti Ti Ti Ti Ti Ti Ti Ti Ti Ti Ti Ti Ti Ti Ti Ti Ti Ti Ti Ti Ti Ti Ti Ti Ti Ti Ti Ti Ti Ti Ti Ti Ti Ti Ti Ti Ti Ti Ti Ti Ti Ti Ti Ti Ti Ti Ti Ti Ti Ti Ti Ti Ti Cu", "lowest_form_A": [[1.06, 1.81, 0.38], [1.06, 4.76, 0.58], [3.17, 0.18, 1.67], [-1.06, 6.21, 23.64], [3.17, 3.3, 24.41], [3.17, 0.32, 24.59], [5.29, 1.81, 0.38], [5.29, 4.76, 0.58], [7.41, 0.18, 1.67], [3.17, 6.21, 23.64], [7.41, 3.3, 24.41], [7.41, 0.32, 24.59], [9.52, 1.81, 0.38], [9.52, 4.76, 0.58], [11.64, 0.18, 1.67], [7.41, 6.21, 23.64], [11.64, 3.3, 24.41], [11.64, 0.32, 24.59], [3.17, 1.77, 0.35], [-1.06, 4.66, 0.65], [1.06, 0.19, 1.71], [1.06, 3.33, 24.52], [1.06, 0.33, 24.52], [7.41, 1.77, 0.35], [3.17, 4.66, 0.65], [5.29, 0.19, 1.71], [5.29, 3.33, 24.52], [5.29, 0.33, 24.52], [11.64, 1.77, 0.35], [7.41, 4.66, 0.65], [9.52, 0.19, 1.71], [9.52, 3.33, 24.52], [9.52, 0.33, 24.52], [3.18, 3.1, 2.01], [-1.06, 5.99, 2.52], [1.06, 1.38, 3.29], [1.06, 4.32, 3.74], [1.05, 7.24, 4.41], [3.18, 2.56, 5.02], [-1.06, 5.46, 5.55], [1.07, 0.79, 6.17], [1.06, 3.72, 6.74], [1.05, 6.62, 7.29], [3.18, 2.04, 7.92], [-1.06, 4.87, 8.49], [1.01, 0.2, 9.05], [1.06, 3.17, 9.77], [1.06, 6.04, 10.22], [3.17, 1.47, 10.94], [-1.05, 4.32, 11.62], [-1.06, 7.3, 11.77], [1.06, 5.82, 13.15], [0.98, 2.91, 13.39], [-1.06, 7.46, 14.45], [-1.06, 4.54, 14.78], [3.16, 1.58, 15.42], [1.06, 6.26, 16.07], [1.06, 3.31, 16.51], [1.06, 0.38, 17.23], [-1.06, 5.06, 17.8], [3.17, 2.17, 18.35], [1.06, 6.84, 18.95], [1.06, 3.9, 19.52], [1.06, 1.01, 20.09], [-1.06, 5.63, 20.73], [3.17, 2.76, 21.29], [1.06, 7.44, 21.84], [1.06, 4.46, 22.56], [1.06, 1.6, 23.03], [7.41, 3.1, 2.0], [3.17, 5.99, 2.51], [5.29, 1.38, 3.29], [5.29, 4.32, 3.74], [5.3, 7.24, 4.41], [7.4, 2.57, 5.01], [3.18, 5.48, 5.54], [5.28, 0.79, 6.16], [5.29, 3.72, 6.74], [5.31, 6.63, 7.3], [7.4, 2.0, 7.93], [3.18, 4.88, 8.48], [5.34, 0.19, 9.04], [5.29, 3.17, 9.75], [5.3, 6.03, 10.23], [7.39, 1.4, 10.82], [3.16, 4.43, 11.52], [3.17, 7.3, 11.79], [5.29, 5.82, 13.16], [5.34, 2.9, 13.44], [3.17, 7.46, 14.44], [3.17, 4.62, 14.86], [7.39, 1.64, 15.3], [5.29, 6.26, 16.07], [5.28, 3.32, 16.53], [5.29, 0.39, 17.22], [3.17, 5.07, 17.8], [7.4, 2.18, 18.34], [5.29, 6.84, 18.95], [5.29, 3.9, 19.52], [5.29, 1.01, 20.09], [3.17, 5.63, 20.73], [7.4, 2.76, 21.28], [5.29, 7.43, 21.84], [5.29, 4.46, 22.56], [5.29, 1.6, 23.03], [11.64, 3.1, 2.0], [7.41, 5.99, 2.52], [9.52, 1.38, 3.29], [9.52, 4.3, 3.72], [9.52, 7.23, 4.42], [11.64, 2.57, 5.01], [7.41, 5.46, 5.56], [9.52, 0.8, 6.16], [9.52, 3.73, 6.73], [9.52, 6.6, 7.27], [11.66, 2.0, 7.94], [7.41, 4.87, 8.49], [9.52, 0.21, 9.05], [9.52, 3.16, 9.76], [9.52, 5.95, 10.26], [11.65, 1.41, 10.84], [7.4, 4.32, 11.62], [7.41, 7.31, 11.78], [9.52, 5.84, 13.15], [9.51, 2.86, 13.36], [7.41, 7.47, 14.44], [7.39, 4.54, 14.79], [11.66, 1.65, 15.29], [9.52, 6.26, 16.07], [9.52, 3.33, 16.52], [9.52, 0.44, 17.2], [7.4, 5.07, 17.8], [11.64, 2.18, 18.34], [9.52, 6.83, 18.97], [9.52, 3.91, 19.53], [9.52, 1.01, 20.09], [7.4, 5.63, 20.74], [11.64, 2.76, 21.28], [9.52, 7.43, 21.85], [9.52, 4.46, 22.56], [9.52, 1.6, 23.03], [1.06, 3.06, 2.01], [1.06, 5.94, 2.31], [3.18, 1.39, 3.31], [-1.05, 4.34, 3.72], [-1.07, 7.22, 4.45], [1.07, 2.53, 4.99], [1.05, 5.49, 5.54], [3.17, 0.77, 6.29], [3.17, 3.78, 6.71], [-1.12, 6.68, 7.34], [1.13, 1.95, 7.93], [1.06, 4.88, 8.53], [3.17, 3.09, 9.76], [-1.09, 6.04, 10.17], [1.08, 1.29, 10.68], [1.07, 4.28, 11.78], [1.06, 7.29, 11.71], [-1.06, 5.88, 13.12], [1.06, 7.44, 14.49], [1.12, 4.57, 14.78], [1.07, 1.77, 14.99], [-1.07, 6.26, 16.09], [3.16, 3.29, 16.49], [3.17, 0.4, 17.26], [1.06, 5.09, 17.76], [1.06, 2.14, 18.32], [-1.06, 6.84, 19.0], [-1.05, 3.92, 19.54], [3.17, 0.97, 20.1], [1.06, 5.64, 20.7], [1.06, 2.75, 21.32], [-1.06, 7.41, 21.78], [-1.06, 4.51, 22.58], [3.17, 1.62, 23.0], [1.06, 6.32, 23.52], [5.29, 3.06, 2.01], [5.29, 5.94, 2.31], [7.4, 1.38, 3.31], [3.17, 4.34, 3.72], [3.18, 7.21, 4.44], [5.28, 2.54, 4.99], [5.3, 5.49, 5.54], [7.4, 0.79, 6.2], [7.41, 3.72, 6.75], [3.18, 6.67, 7.3], [5.22, 1.95, 7.92], [5.29, 4.88, 8.53], [7.47, 0.22, 8.96], [7.4, 3.12, 9.78], [3.18, 6.03, 10.19], [5.28, 1.28, 10.65], [5.29, 4.33, 11.71], [5.29, 7.3, 11.72], [3.18, 5.82, 13.15], [7.46, 2.98, 13.45], [5.29, 7.44, 14.49], [5.22, 4.57, 14.79], [5.26, 1.73, 15.07], [3.17, 6.32, 16.13], [7.39, 3.3, 16.5], [7.4, 0.42, 17.23], [5.28, 5.1, 17.77], [5.28, 2.15, 18.32], [3.17, 6.85, 19.0], [3.17, 3.91, 19.54], [7.4, 0.98, 20.1], [5.29, 5.64, 20.7], [5.29, 2.75, 21.32], [3.17, 7.41, 21.77], [3.17, 4.51, 22.58], [7.4, 1.62, 23.0], [5.29, 6.32, 23.52], [9.52, 3.07, 2.01], [9.52, 5.93, 2.31], [11.65, 1.38, 3.31], [7.4, 4.34, 3.72], [7.42, 7.22, 4.45], [9.52, 2.53, 4.98], [9.52, 5.45, 5.49], [11.65, 0.79, 6.21], [11.64, 3.72, 6.76], [7.47, 6.68, 7.35], [9.52, 2.0, 7.91], [9.52, 4.92, 8.53], [11.58, 0.22, 8.97], [11.65, 3.12, 9.79], [7.44, 6.05, 10.17], [9.52, 1.32, 10.74], [9.52, 4.3, 11.71], [9.52, 7.27, 11.66], [7.4, 5.87, 13.12], [11.57, 2.99, 13.44], [9.52, 7.46, 14.5], [9.51, 4.58, 14.79], [9.52, 1.69, 15.13], [7.41, 6.26, 16.09], [11.65, 3.3, 16.5], [11.65, 0.42, 17.23], [9.52, 5.09, 17.77], [9.52, 2.15, 18.32], [7.4, 6.84, 19.0], [7.4, 3.91, 19.55], [11.64, 0.98, 20.1], [9.52, 5.64, 20.7], [9.52, 2.75, 21.32], [7.4, 7.41, 21.78], [7.41, 4.51, 22.58], [11.64, 1.62, 23.0], [9.52, 6.32, 23.52], [3.71, 2.21, 12.66]], "top_of_the_easiest_route_A": [[1.06, 1.81, 0.38], [1.06, 4.76, 0.58], [3.17, 0.18, 1.67], [-1.06, 6.21, 23.64], [3.17, 3.3, 24.41], [3.17, 0.32, 24.59], [5.29, 1.81, 0.38], [5.29, 4.76, 0.58], [7.41, 0.18, 1.67], [3.17, 6.21, 23.64], [7.41, 3.3, 24.41], [7.41, 0.32, 24.59], [9.52, 1.81, 0.38], [9.52, 4.76, 0.58], [11.64, 0.18, 1.67], [7.41, 6.21, 23.64], [11.64, 3.3, 24.41], [11.64, 0.32, 24.59], [3.17, 1.77, 0.35], [-1.06, 4.66, 0.65], [1.06, 0.19, 1.71], [1.06, 3.33, 24.52], [1.06, 0.33, 24.52], [7.41, 1.77, 0.35], [3.17, 4.66, 0.65], [5.29, 0.19, 1.71], [5.29, 3.33, 24.52], [5.29, 0.33, 24.52], [11.64, 1.77, 0.35], [7.41, 4.66, 0.65], [9.52, 0.19, 1.71], [9.52, 3.33, 24.52], [9.52, 0.33, 24.52], [3.18, 3.11, 2.01], [-1.06, 5.99, 2.51], [1.06, 1.39, 3.29], [1.06, 4.32, 3.74], [1.06, 7.25, 4.42], [3.18, 2.58, 5.01], [-1.05, 5.46, 5.53], [1.07, 0.82, 6.18], [1.08, 3.74, 6.75], [1.06, 6.66, 7.3], [3.19, 2.01, 7.97], [-1.05, 4.91, 8.49], [1.08, 0.22, 9.05], [1.07, 3.18, 9.77], [1.08, 6.09, 10.2], [3.05, 1.45, 10.78], [-1.07, 4.4, 11.56], [-0.85, 7.27, 11.74], [1.08, 5.79, 13.14], [0.93, 2.76, 12.8], [-1.09, 7.46, 14.38], [-1.03, 4.5, 14.75], [3.15, 1.57, 15.45], [1.04, 6.21, 16.04], [1.04, 3.31, 16.56], [1.04, 0.36, 17.22], [-1.07, 5.04, 17.78], [3.16, 2.15, 18.35], [1.05, 6.82, 18.94], [1.05, 3.9, 19.54], [1.05, 0.99, 20.1], [-1.07, 5.62, 20.73], [3.17, 2.75, 21.29], [1.05, 7.42, 21.84], [1.06, 4.45, 22.56], [1.06, 1.59, 23.02], [7.41, 3.11, 2.01], [3.18, 5.99, 2.51], [5.29, 1.39, 3.29], [5.29, 4.33, 3.75], [5.3, 7.25, 4.41], [7.41, 2.58, 5.01], [3.18, 5.48, 5.55], [5.3, 0.82, 6.18], [5.3, 3.74, 6.75], [5.31, 6.66, 7.29], [7.4, 2.03, 7.96], [3.19, 4.9, 8.48], [5.29, 0.18, 8.98], [5.3, 3.23, 9.76], [5.31, 6.09, 10.18], [7.55, 1.45, 10.84], [3.2, 4.46, 11.46], [3.2, 7.32, 11.79], [5.28, 5.78, 13.12], [5.33, 2.84, 13.31], [3.17, 7.42, 14.43], [3.16, 4.55, 14.81], [7.37, 1.62, 15.26], [5.27, 6.22, 16.06], [5.28, 3.28, 16.5], [5.28, 0.36, 17.21], [3.16, 5.05, 17.79], [7.39, 2.15, 18.32], [5.27, 6.82, 18.95], [5.28, 3.88, 19.52], [5.29, 0.99, 20.09], [3.17, 5.62, 20.72], [7.4, 2.75, 21.28], [5.28, 7.42, 21.84], [5.29, 4.45, 22.56], [5.29, 1.59, 23.02], [11.64, 3.11, 2.01], [7.41, 5.99, 2.51], [9.52, 1.39, 3.29], [9.53, 4.33, 3.74], [9.53, 7.25, 4.42], [11.65, 2.58, 5.01], [7.41, 5.46, 5.54], [9.53, 0.82, 6.16], [9.53, 3.74, 6.72], [9.53, 6.66, 7.32], [11.66, 2.04, 7.95], [7.42, 4.92, 8.51], [9.54, 0.26, 9.04], [9.52, 3.21, 9.75], [9.53, 6.09, 10.24], [11.66, 1.46, 10.87], [7.4, 4.36, 11.61], [7.3, 7.34, 11.78], [9.55, 5.94, 13.08], [9.56, 2.87, 13.33], [7.38, 7.41, 14.46], [7.41, 4.5, 14.74], [11.63, 1.61, 15.28], [9.51, 6.22, 16.08], [9.51, 3.3, 16.51], [9.5, 0.41, 17.18], [7.4, 5.03, 17.79], [11.62, 2.15, 18.34], [9.52, 6.81, 18.96], [9.51, 3.89, 19.52], [9.51, 1.0, 20.08], [7.4, 5.63, 20.71], [11.63, 2.75, 21.29], [9.52, 7.42, 21.85], [9.52, 4.45, 22.56], [9.52, 1.59, 23.02], [1.06, 3.06, 2.0], [1.06, 5.93, 2.3], [3.18, 1.39, 3.31], [-1.05, 4.36, 3.73], [-1.06, 7.23, 4.44], [1.07, 2.54, 4.99], [1.06, 5.51, 5.52], [3.19, 0.82, 6.21], [3.19, 3.75, 6.76], [-1.06, 6.66, 7.24], [1.09, 1.98, 7.98], [1.07, 4.93, 8.52], [3.21, 0.22, 9.11], [3.24, 3.18, 9.8], [-1.08, 6.14, 10.16], [1.07, 4.42, 11.56], [1.14, 7.36, 11.7], [-1.03, 5.81, 13.11], [1.06, 7.43, 14.47], [1.1, 4.56, 14.79], [0.99, 1.46, 15.55], [-1.08, 6.23, 16.05], [3.17, 3.27, 16.53], [3.2, 0.36, 17.26], [1.05, 5.05, 17.75], [1.04, 2.16, 18.37], [-1.06, 6.82, 18.99], [-1.07, 3.89, 19.56], [3.17, 0.95, 20.11], [1.05, 5.63, 20.69], [1.05, 2.74, 21.32], [-1.06, 7.4, 21.78], [-1.06, 4.51, 22.58], [3.17, 1.61, 23.0], [1.06, 6.31, 23.52], [5.29, 3.06, 2.0], [5.29, 5.94, 2.3], [7.41, 1.38, 3.31], [3.18, 4.35, 3.73], [3.18, 7.23, 4.44], [5.3, 2.54, 5.0], [5.3, 5.52, 5.53], [7.4, 0.82, 6.22], [7.4, 3.74, 6.77], [3.19, 6.68, 7.29], [5.29, 1.97, 8.04], [5.31, 4.96, 8.51], [7.36, 0.25, 9.0], [7.36, 3.1, 9.84], [3.21, 6.09, 10.14], [3.97, 0.55, 12.12], [5.3, 4.16, 11.75], [5.26, 7.29, 11.71], [3.17, 5.79, 13.1], [7.5, 2.96, 13.39], [5.27, 7.4, 14.49], [5.21, 4.54, 14.76], [5.26, 1.73, 14.97], [3.15, 6.26, 16.1], [7.39, 3.26, 16.47], [7.38, 0.39, 17.21], [5.28, 5.06, 17.75], [5.28, 2.13, 18.32], [3.16, 6.83, 18.98], [3.18, 3.9, 19.55], [7.4, 0.96, 20.1], [5.29, 5.63, 20.7], [5.29, 2.74, 21.32], [3.17, 7.4, 21.77], [3.17, 4.5, 22.59], [7.4, 1.61, 23.0], [5.29, 6.31, 23.52], [9.52, 3.06, 2.01], [9.52, 5.93, 2.3], [11.64, 1.38, 3.31], [7.41, 4.35, 3.73], [7.42, 7.24, 4.45], [9.52, 2.56, 4.99], [9.53, 5.49, 5.54], [11.66, 0.81, 6.22], [11.66, 3.74, 6.76], [7.43, 6.67, 7.27], [9.53, 2.03, 7.93], [9.53, 4.9, 8.5], [11.69, 0.25, 8.97], [11.66, 3.17, 9.8], [7.46, 6.14, 10.19], [9.58, 1.37, 10.73], [9.52, 4.5, 11.6], [7.38, 9.18, 11.2], [7.42, 5.9, 13.1], [11.58, 2.93, 13.36], [9.44, 7.42, 14.51], [9.55, 4.55, 14.77], [9.53, 1.65, 15.15], [7.4, 6.14, 16.06], [11.63, 3.29, 16.48], [11.59, 0.39, 17.23], [9.52, 5.06, 17.76], [9.51, 2.14, 18.32], [7.39, 6.86, 18.95], [7.39, 3.9, 19.54], [11.63, 0.95, 20.11], [9.51, 5.63, 20.69], [9.51, 2.74, 21.32], [7.4, 7.39, 21.78], [7.4, 4.5, 22.59], [11.64, 1.61, 23.0], [9.52, 6.31, 23.52], [2.57, 2.35, 13.69]]}, "run_times": ["search for forms and paths on the learned potential PET-MAD (251 atoms): 21,979 s on 16 vCPUs (AMD EPYC).", "r²SCAN relaxations of forms, paths and saddles in the DFT code, 15 runs (251 atoms): 30 to 319 s each on one H100.", "force constants on the learned potential PET-MAD, from which DFT's optimiser starts, 12 runs (251 atoms): 68 to 486 s each on 8 vCPUs (AMD EPYC, Intel Xeon).", "search for forms and paths on the learned potential PET-MAD, 10 runs (127 to 251 atoms): 2 to 2,352 s each on 8 vCPUs (AMD EPYC, Intel Xeon).", "r²SCAN single point, with a search for lower electronic states, in the DFT code, 14 runs (127 to 432 atoms): 41 to 154 s each on one H100.", "PBEsol stresses of the perfect crystal, for its lattice, in the DFT code (2 atoms): 5 s on 16 vCPUs (AMD EPYC).", "PBEsol single point, with a search for lower electronic states, in the DFT code, 4 runs (251 to 252 atoms): 37 to 46 s each on one H100.", "RPBE stresses of the perfect crystal, for its lattice, in the DFT code (2 atoms): 5 s on 16 vCPUs (AMD EPYC).", "RPBE single point, with a search for lower electronic states, in the DFT code, 5 runs (127 to 252 atoms): 26 to 47 s each on one H100.", "r²SCAN relaxations of forms, paths and saddles in the DFT code, 4 runs (127 atoms): 326 to 825 s each on 8 vCPUs (AMD EPYC).", "r²SCAN single point, with a search for lower electronic states, in the DFT code, 5 runs (127 atoms): 30 to 36 s each on one H200.", "PBEsol single point, with a search for lower electronic states, in the DFT code, 3 runs (127 atoms): 23 to 25 s each on one H200.", "RPBE single point, with a search for lower electronic states, in the DFT code, 2 runs (127 atoms): 23 to 25 s each on one H200.", "r²SCAN single point, with a search for lower electronic states, in the DFT code (128 atoms): 316 s on 16 vCPUs (AMD EPYC).", "PBEsol single point, with a search for lower electronic states, in the DFT code (128 atoms): 151 s on 16 vCPUs (AMD EPYC).", "RPBE single point, with a search for lower electronic states, in the DFT code (128 atoms): 141 s on 16 vCPUs (AMD EPYC).", "r²SCAN relaxation (127 atoms): 120 s on 8 vCPUs (AMD EPYC).", "r²SCAN relaxation (431 atoms): 25 s on one H100."]}